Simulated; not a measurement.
{"formula": "LiEuVF6", "space_group": "C2/c", "property": "relaxed structure and formation energy", "method": {"name": "r²SCAN+U (U = 1 eV on V)", "program": "dft", "known_error": "On oxides and halides with a U in our tests, it missed measured formation enthalpies by 0.03 eV per atom and volumes by 1% on average. Its competing phases and elements may have used any of our builds. Put on one zero, their energies agreed within 0.13 meV per atom in nine of ten, but about one magnetic run in fifty ended in another state."}, "notes": ["A learned potential took the relaxation's first steps, and DFT finished it. No distortion of lower symmetry was looked for, except any that an order of spins or orbitals brings, so the crystal may be unstable against one.", "The hull is built from a list of measured and predicted phases of these elements, in the same method. Most of those were relaxed by a learned potential and then loosely by DFT, which in a few left the potential's cell as it was.", "The energies of the metals with a U, and of O₂, F₂ and Cl₂, each have a shift that is fitted to measured formation enthalpies.", "In our tests on fluorides of Cr and Co, the method favoured the metal's higher valence by about 0.2 eV per metal atom, which bears on the energy above the hull.", "A label such as F1 counts that element's sites, in the structure's order.", "The crystal's structure is within 0.1 Å of space group P-31c.", "The formation energy is relative to bcc Li, distorted bcc Eu (antiferromagnetic in r²SCAN), V's fitted energy and F₂'s fitted energy.", "Our list of phases has no other structure of this formula, so none was compared.", "r²SCAN can make the volume of a compound of divalent Eu 5% too small.", "r²SCAN+U can choose the wrong magnetic order, or give one to a crystal that really has none.", "With a U, an order of the d orbitals can distort a crystal far more than it really does."], "caution": "Some of these results are doubtful; see the notes after them.", "structure": {"cell": {"a": 5.203, "b": 8.961, "c": 10.242, "beta": 90.4}, "sites": [["Li", "4e", 0, 0.3331, 0.25], ["Eu", "4a", 0, 0, 0], ["V", "4e", 0, 0.6676, 0.25], ["F", "8f", 0.1398, 0.4974, 0.8586], ["F", "8f", 0.1763, 0.1814, 0.8591], ["F", "8f", 0.1834, 0.1785, 0.3585]], "relaxed_in": "r²SCAN+U (U = 1 eV on V)", "before_relaxation": {"source": "a guess, made by putting other elements into another crystal's structure, and relaxing or resizing it with learned potentials", "space_group": "P-31c", "cell": {"a": 5.181, "c": 10.207}, "sites": [["Li", "2c", "1/3", "2/3", 0.25], ["Eu", "2b", 0, 0, 0], ["V", "2d", "2/3", "1/3", 0.25], ["F", "12i", 0.0037, 0.3609, 0.6416]]}}, "values": {"formation_energy_eV_per_atom": -3.544, "energy_above_hull_meV_per_atom": 36, "band_gap_eV": 0.0, "states_at_fermi_level_per_eV_per_atom": 0.69, "unenhanced_sommerfeld_coefficient_mJ_per_K2_per_mol_of_atoms": 1.62, "density_g_per_cm3": 4.5, "volume_Å3_per_atom": 13.26, "magnetic_order": "ferromagnetic", "kind_of_order_is_decided_in_this_method": true, "net_moment_μB_per_formula_unit": 9.0, "dimensions_of_bonding": 3, "is_polar": false, "nearest_neighbours_Å": {"V–F": 1.98, "Li–F": 2.01, "Eu–F": 2.36}, "neighbours": {"Li": "6 F (4 at 2.01 and 2 at 2.03 Å) [LiF₆ octahedron, angles 82 to 93°]", "Eu": "6 F at 2.36 Å [EuF₆ octahedron, angles 86 to 94°]", "V": "6 F (2 at 1.98, 2 at 1.99 and 2 at 2.00 Å) [VF₆ octahedron, angles 84 to 94°]", "F1": "1 V at 1.99 Å, 1 Li at 2.01 Å and 1 Eu at 2.36 Å", "F2": "1 V at 1.98 Å, 1 Li at 2.03 Å and 1 Eu at 2.36 Å", "F3": "1 V at 2.00 Å, 1 Li at 2.01 Å and 1 Eu at 2.36 Å"}, "shortest_distances_of_other_pairs_Å": {"Li–V": 2.99, "Eu–V": 3.93, "Li–Eu": 3.93}, "lowest_mixture_of_other_formulas": [{"formula": "LiV2F6", "space_group": "P4_2/mnm", "share_of_atoms": 0.5, "formation_energy_eV_per_atom": -3.162, "structure_is_from": "the Materials Project"}, {"formula": "Eu2F5", "space_group": "C2/c", "share_of_atoms": 0.389, "formation_energy_eV_per_atom": -4.231, "structure_is_from": "our own calculations"}, {"formula": "LiF", "space_group": "Fm-3m", "share_of_atoms": 0.111, "formation_energy_eV_per_atom": -3.182, "structure_is_from": "the Materials Project"}], "energy_above_that_mixture_meV_per_atom": 36}, "notes_on_the_results": {"notes": ["The states at the Fermi level are averaged over about 0.1 eV. Its bands overlap so little that this average may be what gives it most of them, so they and the Sommerfeld coefficient are only rough.", "The crystal's relaxation began in space group P-31c with 18 atoms in the primitive cell, and didn't keep that symmetry.", "Through its 6 F, Li shares edges with 3 V, and corners with 6 Eu. Through its 6 F, Eu shares corners with 6 Li and 6 V. Through its 6 F, V shares edges with 3 Li, and corners with 6 Eu.", "The starting structure's symmetry leaves electrons in a partly filled degenerate level, so strains that split it were tried too, and led to this state.", "Occupations of the d shells' natural orbitals, out of 1 for each spin, with U = 1 eV on V: V, majority 1.00, 0.99, 0.45, 0.17, 0.16 and minority 0.15, 0.14, 0.06, 0.05 × 2.", "The electrons with a U may settle in several states, and this is the lowest that a search found in this cell. The orbitals with a U have less symmetry than the starting structure, and the atoms were free to follow.", "Any gap is under 0.05 eV, as the valence and conduction bands touch or nearly do. r²SCAN puts europium's filled 4f states too high, which often closes a gap, and then makes its magnetic order unreliable. In that functional the crystal's electrons nearly fill whole bands, so the real one may well be a semiconductor."]}, "run_times": {"relaxation_and_ground_state": ["The learned potential PET-OMat, first guess at the structure, which DFT may not use (18 atoms): 6 s on 4 vCPUs (AMD EPYC).", "r²SCAN+U single point, 5 runs (18 atoms, spin-polarised): from 14 s to 21 s (both of those: 24 k-points, light settings) on 4 vCPUs (Intel Xeon), summing to 88 s.", "r²SCAN+U single point, 23 runs (spin-polarised): from 8 s (18 atoms, 150 k-points, light settings) to 4.8 min (36 atoms, 250 k-points) on 16 vCPUs, summing to 30 min.", "r²SCAN+U search for the lowest filling of the orbitals, 2 runs (18 atoms, 12 k-points, spin-polarised, light settings): 4.6 to 6.8 min each on 4 vCPUs (Intel Xeon).", "r²SCAN+U relaxation, 4 runs (spin-polarised): from 29 s (18 atoms, 196 k-points, 6 steps) to 4.6 min (36 atoms, 90 k-points, 8 steps) on 16 vCPUs (Intel Xeon), summing to 7.9 min.", "r²SCAN+U single point, 2 runs (18 atoms, 150 k-points, spin-polarised, light settings): 30 s to 4.6 min each on 16 vCPUs (Intel Xeon).", "r²SCAN+U single point with band energies, 2 runs (18 atoms, 360 k-points, spin-polarised): 47 s (bands at 47 k-points) and 3.4 min (bands at 284 k-points) on 16 vCPUs (Intel Xeon).", "Together these used 13 vCPU-hours."]}}